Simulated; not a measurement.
{"formula": "Cs2PbPuSe4", "space_group": "P2/m", "property": "electric field gradients and quadrupole couplings", "method": {"name": "r²SCAN+rVV10", "program": "dft", "known_error": "In our tests on 74 crystals, none a known magnet or with a U, 83 quadrupole couplings lay typically 10% from the measured ones, but small ones can be far off, and in four salts with nearly degenerate d orbitals Fe's Mössbauer splittings were mostly 1.6 to 3 times too large."}, "notes": ["The gradients are for atoms at rest. Vzz is the tensor's principal value of largest size. A coupling is the size of eQVzz/h, for the isotope's tabulated quadrupole moment Q (Stone, IAEA, INDC(NDS)-0833, 2021). A site's number counts its element's sites in the structure's order.", "Spin–orbit coupling is left out, which can move the gradients at and beside Pb and Pu. In our tests it moved some heavy elements' by next to nothing, and Bi's in Bi₂Se₃ by over half.", "We haven't compared a gradient at Pb with measurement, so the known error doesn't cover it.", "The gradients are those of the magnetic state, whose order, uneven filling of the orbitals or slight distortion can give a site a gradient or an asymmetry that the structure's symmetry forbids. Where it makes a site's atoms differ, the largest is given. An NQR line leaves out the hyperfine field of that order, which would split it.", "The remaining notes are on the crystal's structure and ground state.", "A partly filled 5f shell has several states in r²SCAN, and a calculation can end in one that is up to 0.1 eV per atom above the lowest, with another gap and another ranking of the magnetic orders.", "r²SCAN puts the filled 5f levels of plutonium too high and the empty ones too low, so the real gap may be much wider than r²SCAN's.", "r²SCAN+rVV10 can choose the wrong magnetic order, or give one to a crystal that really has none."], "caution": "The crystal's structure or ground state is in some doubt; see the notes after the results.", "structure": {"cell": {"a": 7.582, "b": 4.357, "c": 8.59, "beta": 106.76}, "sites": [["Cs", "1a", 0, 0, 0], ["Cs", "1e", 0.5, 0.5, 0], ["Pb", "1f", 0, 0.5, 0.5], ["Pu", "1g", 0.5, 0, 0.5], ["Se", "2m", 0.2553, 0, 0.6908], ["Se", "2n", 0.2893, 0.5, 0.3145]], "relaxed_in": "r²SCAN+rVV10", "starting_structure": "a calculated one from the Alexandria database"}, "values": {"sites": {"Cs1": {"Vzz_1e21_V_per_m2": -11.0, "asymmetry": 0.26, "Vzz_axis": "at 43° to its shortest bond (to Se)", "isotope": "133Cs", "quadrupole_coupling_size_MHz": 0.908, "highest_NQR_line_MHz": 0.193}, "Cs2": {"Vzz_1e21_V_per_m2": -14.0, "asymmetry": 0.24, "Vzz_axis": "at 40° to its shortest bond (to Se)", "isotope": "133Cs", "quadrupole_coupling_size_MHz": 1.16, "highest_NQR_line_MHz": 0.248}, "Pb": {"Vzz_1e21_V_per_m2": 2.47, "asymmetry": 0.41}, "Pu": {"Vzz_1e21_V_per_m2": null}, "Se1": {"Vzz_1e21_V_per_m2": -6.6, "asymmetry": 0.45}, "Se2": {"Vzz_1e21_V_per_m2": 4.5, "asymmetry": 0.18}}}, "ground_state": {"method": "r²SCAN+rVV10", "program": "dft", "energy_above_hull_meV_per_atom": 0, "magnetic_order": "antiferromagnetic"}, "notes_on_the_results": {"notes": ["In 10²¹ V/m², Vzz comes out as +19.5 (asymmetry 0.12) at Pu. That isn't given as a value, since the f shell may be partly filled, and this calculation can't be relied on for which of its orbitals are filled.", "The remaining notes are on the crystal's structure and ground state.", "The ground state's moments on plutonium are the spins alone, without the orbital moments that spin–orbit coupling brings. The real moments on plutonium, and their order, may be quite different, or they may vanish."]}, "run_times": {"this_property": ["r²SCAN+rVV10 single point with electric field gradients, 2 runs (16 atoms, 72 k-points, spin-polarised): 47 to 83 s each on 16 vCPUs (AMD EPYC)."]}}